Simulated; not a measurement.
{"formula": "TaNbCrMn", "space_group": "P4mm", "property": "plasma frequency and Fermi velocity", "method": {"name": "r²SCAN", "program": "The DFT code and BoltzTraP2 26.3.1", "known_error": "In our tests on 28 metals, its plasma frequencies missed the measured ones by 13% in the median and were mostly too high, most of all in the magnets Fe and FeSn, at 1.7 and 2.6 times the measured."}, "notes": ["BoltzTraP2 interpolated the bands from 2024 irreducible k-points. The sums over the Fermi surface are at 300 K, without spin–orbit coupling. The plasma frequency is Drude's, unscreened. All electrons are taken to have one mean free path λ, which isn't calculated. Correlations that make electrons heavier are left out.", "These are the figures of the magnetic order that is given, and can change much with that order.", "The remaining notes are on the crystal's structure and ground state.", "r²SCAN puts the magnetic metals Cr, Fe and Co too low in energy beside many of their compounds, so one that has been made can seem unstable, most of all where that element is among its competing phases.", "r²SCAN can give a metal moments that are too large, or that the real one lacks, and can choose the wrong order."], "structure": {"cell": {"a": 3.068, "c": 6.164}, "sites": [["Ta", "1a", 0, 0, 0], ["Nb", "1a", 0, 0, 0.4944], ["Cr", "1b", 0.5, 0.5, 0.747], ["Mn", "1b", 0.5, 0.5, 0.2466]], "relaxed_in": "r²SCAN", "starting_structure": "a calculated one from the Alexandria database"}, "values": {"plasma_frequency_eV": 5.48, "rms_fermi_velocity_1e5_m_per_s": 6.0, "resistivity_times_mean_free_path_1e-16_ohm_m2": 10.4, "lowest_plasma_frequency_eV": 5.21, "highest_plasma_frequency_eV": 5.61, "resistivity_times_mean_free_path_along_best_axis_1e-16_ohm_m2": 9.92, "resistivity_times_mean_free_path_along_worst_axis_1e-16_ohm_m2": 11.7, "spin_polarisation_of_current_percent": -31}, "ground_state": {"method": "r²SCAN", "program": "dft", "energy_above_hull_meV_per_atom": 96, "magnetic_order": "ferromagnetic"}, "notes_on_the_results": {"notes": ["The plasma frequency is 5.61 eV in the ab plane and 5.21 along c, with a root mean square of 5.48.", "The resistivity times λ is 9.92 × 10⁻¹⁶ Ω m² in the ab plane and 11.7 along c, with a harmonic mean of 10.4.", "The mean plasma frequency is 3.23 eV for the majority spin and 4.43 eV for the minority spin, which add in squares. In these sums the two spins have 0.13 and 0.33 states per eV and atom, with root-mean-square velocities of 6.67 and 5.72 × 10⁵ m/s. With one relaxation time, the current's spin polarisation is 31%, in favour of the minority spin."]}, "run_times": {"this_property": ["r²SCAN single point with band energies, 8 runs (4 atoms, 3,600 k-points, spin-polarised): from 13 s to 23 s (both of those: bands at 1,012 k-points) on 16 vCPUs (AMD EPYC), summing to 2.6 min.", "BoltzTraP2, band interpolation and Boltzmann transport, 4 runs (4 atoms, 9 bands): from 12 s (312 irreducible k-points) to 56 s (2,024 irreducible k-points) on 4 vCPUs (AMD EPYC), summing to 99 s.", "Together these used 48 vCPU-minutes."]}}